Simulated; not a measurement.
{"formula": "LiCdAsS4", "space_group": "I-4", "property": "orbital make-up of the electronic states", "method": {"name": "r²SCAN+rVV10, with Löwdin's projections of the states", "program": "our DFT code", "known_error": "In our tests on 61 crystals, our DFT code and VASP agreed within 0.05 eV on a centre and 1 point on a share nine times in ten, but another choice of orbitals often changes a share by 10 to 60% of itself, and typically moves a centre by 0.1 eV, or by 0.3 for an early metal's d and 0.7 for a metal's p."}, "notes": ["Our DFT code projects the states on free atoms' orbitals, made orthogonal by Löwdin's method, and our own script averages over energy, so counts and shares are approximate.", "A shell's centre is the mean energy of the middle 80% of its filled states, over all its element's atoms, and its marks are the means around their 10% and 90% points. Its count includes its share of the bonds, so a formally empty shell has one too.", "In our tests against measurement (in arXiv:1505.05245 and arXiv:2007.11150), r²SCAN put the d states of Zn and Cd 1.6 to 3.2 eV too high.", "Energies are from the valence-band top, and states are counted down to −17 eV. A shell may have gaps between its marks, so its centre is a mean and needn't be a level. Weight in a distant band can pull a mark far out, and the centre too.", "The shares of the highest filled and the lowest empty state are means over any states that are degenerate with them. Those within 0.3 eV can differ, since a flatter band nearby can outweigh that state.", "The rest of the states lies in shells that aren't named, such as most elements' outer s, or in no orbital, as between the atoms. Most metals' empty p shells aren't projected on, so their neighbours' counts and shares take in part of that weight.", "The remaining notes are on the crystal's structure and ground state.", "The gap in r²SCAN+rVV10 is typically 20 to 30% too narrow, by our tests."], "structure": {"cell": {"a": 5.996, "c": 9.309}, "sites": [["Li", "2a", 0, 0, 0], ["Cd", "2b", 0, 0, 0.5], ["As", "2c", 0, 0.5, 0.25], ["S", "8g", 0.2144, 0.2687, 0.1348]], "relaxed_in": "r²SCAN+rVV10", "starting_structure": "a calculated one from the Alexandria database"}, "values": {"filled_shells": {"Cd 4d": {"electrons_per_atom": 10.0, "centre_eV": -7.47, "lower_mark_eV": -7.9, "upper_mark_eV": -6.9}, "As 4s": {"electrons_per_atom": 1.4, "centre_eV": -12.87, "lower_mark_eV": -15.2, "upper_mark_eV": -8.0}, "As 4p": {"electrons_per_atom": 2.7, "centre_eV": null, "lower_mark_eV": null, "upper_mark_eV": -3.6}, "S 3p": {"electrons_per_atom": 4.8, "centre_eV": -1.91, "lower_mark_eV": -5.2, "upper_mark_eV": -0.4}}, "shares_within_0.3_eV_of_the_valence_band_top_percent": {"S 3p": 96, "Cd 4d": 2, "the rest": 2}, "shares_within_0.3_eV_of_the_conduction_band_bottom_percent": {"S 3p": 64, "As 4s": 26, "the rest": 9}, "shares_of_the_highest_filled_state_percent": {"S 3p": 97, "Cd 4d": 2, "the rest": 1}, "shares_of_the_lowest_empty_state_percent": {"S 3p": 64, "As 4s": 25, "Cd 4d": 1, "the rest": 11}}, "ground_state": {"method": "r²SCAN+rVV10", "program": "our DFT code", "energy_above_hull_meV_per_atom": 45, "magnetic_order": "none"}, "notes_on_the_results": {"notes": ["Part of As 4p lies far down, among the s bands, which pull its lower mark down to −12.5 eV, and can pull its centre too, which comes out at −6.62 eV, so neither is given as a value."]}, "run_times": {"this_property": ["Our DFT code, r²SCAN+rVV10 single point with density of states (7 atoms, 6×6×6 k-mesh, 12×12×12 k-mesh for the density of states): 25 s on 16 vCPUs (Intel Xeon)."]}}